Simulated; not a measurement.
{"material": "amorphous SiO₂/largely crystalline HfO₂ with an oxide layer of 75% Pa and 25% B", "family": "dipole layers between amorphous silica and largely crystalline hafnia", "design": {"dopant": "B", "codopant": "Pa", "share": 75}, "added_cations_1e14_per_cm2": {"B": 1.81, "Pa": 5.44}, "method": "Learned potentials made this structure. NEP89 quenched the two films, and PET-MAD relaxed them, and then, with every mass set to 25 u, melted the middle of the stack at 5000 K, held it at 3200 K for 4.5 ps, cooled it to 1400 K in 9 ps and then to 100 K, and relaxed it. r²SCAN at 500 eV (PAW, Γ point, dipole correction) then relaxed it for up to 12 steps, towards 0.12 eV/Å. Atoms tagged 0 stayed where the potentials put them, and those tagged 2 moved as one body. The undoped stacks' and crystalline oxides' values were calculated beforehand in the DFT code, with the same PAW files. A threshold shift is the vacuum step of a blank, which is the same stack with a layer of HfO₂, less this stack's.", "check_against_measurements": "This method missed its check: for six elements, differences between mean shifts were 0.32 V off, where 0.25 was allowed and predicting no change gives 0.44. That supports a large change's direction, and not its size. The other quantities are unchecked. No measured shift was compared for B. No measured shift was compared for Pa.", "limits": "There is no silicon channel, gate metal or fixed charge, and the layer was put at the interface by hand. The potentials have no explicit long-range electrostatics. PET-MAD's energies favour large dipoles more than r²SCAN's do, so it probably exaggerates differences between layers. The slab's free faces can set its gap. The melt's height is fixed by an assumed volume for each oxide, which the added thickness mostly repeats.", "note": "This is one small glass. Its step scatters from glass to glass by 0.6 to 1.2 V, depending on the layer, so only the mean of many is a prediction. A state's shares are as the DFT code divides it among the atoms, and another division would give other shares.", "zero_of_the_shifts": "The blank only adds HfO₂ to HfO₂, which should shift nothing, yet its vacuum step lies 0.26 ± 0.05 V from that of the stack with no layer, for an unknown cause. So the zero of these shifts is unsure by about that much, and those from the blank were mostly more negative than the measured ones. This layer's mean shift is negative from the blank and positive from the stack with no layer, so the calculation doesn't show which way it moves a threshold.", "threshold_shift_of_all_cells_V": {"mean": -0.244, "standard_error": 0.064, "cells": 126, "mean_from_the_stack_with_no_layer": 0.022}, "r2SCAN": {"vacuum_step_hafnia_less_silica_eV": -1.731, "slab_gap_eV": 3.258, "highest_filled_state_shares": {"O": 0.91, "Si": 0.01, "Hf": 0.01, "Pa": 0.06, "B": 0.01}, "lowest_empty_state_shares": {"O": 0.12, "Si": 0.0, "Hf": 0.01, "Pa": 0.87, "B": 0.0}, "threshold_shift_V": 0.454, "largest_force_left_eV_per_angstrom": 0.094, "dopants": {"B": {"effective_coordination_number": 2.99, "oxygen_bond_angstrom": 1.366, "share_of_its_oxygens_on_Si": 0.5, "share_of_its_oxygens_on_Hf": 0.33}, "Pa": {"effective_coordination_number": 4.92, "oxygen_bond_angstrom": 2.153, "share_of_its_oxygens_on_Si": 0.27, "share_of_its_oxygens_on_Hf": 0.58}}, "Si_O_Si_bridges": 43, "oxygens_on_one_Si": 10, "O_O_bonds": 0}, "structure_from_the_learned_potentials": {"cell_angstrom": [10.5, 10.5, 30.0], "elements": "O O O O O O Si O Si Si Si O O O O O Si Si Si O O O O O O Si Si Si O O O Si O O O O Si O O O O Si O O O O Si Si O O Si Si O O Si O O O O O Si Si Si Si O O O Si O O O Si O O Hf O O Hf Hf Hf O O O Hf O O O O Hf O O O Hf O O Hf O O O O Hf O Hf O O Hf O O O O O O Hf Hf Hf O Hf Hf O O O Hf Hf O Hf O O O Hf O Hf O O O O O O O O Hf Hf O O Hf O O O Pa Pa O O O O O B O O Pa O O O O B Pa Pa O O Pa O O", "tags": "01000110010010111010110110011101111010000110111101110000110000011010101022221112112112212212212122211122122221112211111112221112121121212122221111111111111111111111111111", "positions_angstrom": [[2.609, 7.785, 8.465], [6.568, 4.169, 12.68], [5.663, 5.964, 8.682], [4.306, 8.141, 6.517], [8.296, 1.01, 6.354], [7.944, 8.717, 11.812], [8.65, 1.561, 11.961], [8.242, 5.737, 7.677], [5.286, 4.387, 8.616], [0.235, 5.831, 11.168], [10.488, 8.053, 6.631], [6.395, 3.799, 7.607], [2.736, 2.632, 11.956], [2.153, 3.563, 5.897], [5.532, 3.831, 10.133], [1.069, 9.709, 9.836], [2.473, 4.201, 11.726], [8.825, 5.439, 6.191], [1.251, 8.141, 9.323], [3.838, 4.085, 7.954], [4.226, 1.333, 9.881], [4.463, 6.995, 13.993], [0.274, 1.742, 6.187], [7.66, 2.491, 11.045], [6.278, 10.352, 10.677], [6.728, 1.001, 6.684], [0.624, 3.317, 6.431], [9.942, 3.196, 14.313], [7.749, 6.86, 9.968], [9.564, 0.602, 11.01], [6.477, 1.127, 8.312], [5.478, 0.406, 9.392], [1.1, 4.951, 12.262], [7.672, 0.578, 12.826], [5.233, 2.075, 12.096], [6.797, 8.0, 7.701], [0.869, 3.608, 9.542], [1.538, 8.068, 6.113], [9.853, 0.628, 8.381], [2.889, 5.972, 6.442], [6.051, 10.086, 6.26], [3.148, 6.097, 13.723], [0.896, 2.021, 9.919], [4.785, 4.361, 5.537], [3.258, 0.086, 11.944], [2.263, 4.265, 10.102], [3.824, 1.521, 11.475], [0.13, 0.576, 9.798], [9.567, 6.902, 5.893], [10.246, 4.642, 10.154], [6.838, 9.858, 12.125], [8.025, 7.145, 11.536], [9.976, 4.324, 5.861], [4.895, 9.647, 8.582], [7.15, 6.618, 8.494], [6.222, 2.207, 5.7], [2.496, 5.34, 14.999], [1.122, 7.054, 10.525], [7.487, 4.775, 5.428], [0.604, 3.731, 7.985], [3.409, 4.463, 6.42], [5.507, 8.925, 7.263], [6.265, 3.812, 5.986], [6.244, 3.18, 11.458], [3.578, 5.115, 12.472], [0.049, 7.833, 8.283], [4.22, 0.774, 14.412], [2.859, 7.511, 6.882], [9.496, 6.548, 11.898], [9.984, 9.557, 6.282], [5.657, 9.306, 13.084], [9.77, 0.587, 6.774], [8.897, 3.661, 22.558], [1.904, 8.912, 22.565], [7.147, 10.326, 23.043], [3.647, 1.266, 24.572], [0.207, 4.821, 20.926], [3.724, 0.921, 19.284], [1.942, 3.664, 20.34], [5.399, 2.413, 24.146], [5.217, 6.418, 17.054], [2.413, 4.7, 18.609], [3.652, 8.957, 24.523], [0.172, 1.003, 19.159], [5.635, 1.792, 19.589], [1.9, 6.19, 22.755], [7.15, 6.517, 24.568], [0.246, 7.601, 20.255], [7.149, 5.076, 23.042], [1.9, 3.662, 22.561], [7.14, 9.809, 20.84], [5.402, 3.659, 22.559], [3.648, 10.325, 23.047], [8.774, 4.448, 18.654], [8.899, 8.91, 22.562], [9.005, 8.898, 16.478], [0.15, 6.516, 24.57], [5.398, 0.939, 22.758], [7.149, 1.267, 24.568], [4.295, 8.95, 15.75], [2.363, 9.156, 16.874], [7.149, 4.441, 20.844], [8.898, 2.414, 24.143], [3.65, 3.708, 24.517], [3.611, 10.118, 20.868], [1.901, 7.661, 24.148], [1.899, 0.94, 22.757], [0.148, 1.268, 24.57], [3.651, 6.515, 24.568], [3.682, 4.941, 20.883], [9.116, 7.703, 14.817], [8.129, 7.013, 20.066], [0.149, 10.327, 23.046], [3.649, 5.076, 23.042], [9.073, 8.644, 20.434], [0.126, 10.159, 20.894], [5.236, 3.574, 20.487], [3.848, 6.169, 18.764], [10.37, 1.873, 17.339], [0.439, 5.078, 16.626], [7.851, 7.223, 17.111], [5.4, 7.662, 24.144], [1.899, 2.413, 24.146], [0.148, 8.958, 24.521], [5.219, 8.705, 20.455], [1.996, 2.052, 18.821], [5.316, 4.538, 18.759], [8.899, 0.937, 22.755], [1.762, 8.729, 20.449], [5.397, 8.91, 22.559], [7.168, 0.523, 19.069], [8.623, 1.751, 19.665], [5.4, 6.188, 22.753], [0.306, 2.395, 20.567], [7.147, 8.959, 24.518], [3.531, 2.405, 20.716], [7.149, 3.71, 24.52], [8.889, 9.716, 18.635], [0.146, 3.709, 24.517], [0.149, 5.077, 23.043], [8.9, 7.662, 24.146], [8.9, 6.189, 22.756], [3.409, 7.614, 20.262], [9.119, 3.635, 20.438], [6.926, 9.359, 15.853], [6.825, 1.199, 17.208], [1.942, 9.632, 14.921], [0.274, 6.46, 15.048], [5.35, 0.608, 15.977], [6.964, 6.488, 12.549], [9.444, 0.218, 15.96], [9.696, 4.802, 14.234], [1.659, 9.932, 18.784], [5.655, 7.018, 19.556], [9.588, 1.532, 16.25], [3.722, 2.832, 16.397], [9.58, 2.494, 12.88], [7.214, 5.785, 18.632], [2.841, 7.444, 17.624], [2.022, 7.271, 13.463], [0.424, 8.202, 16.618], [3.561, 0.354, 17.302], [6.784, 5.351, 13.311], [3.473, 9.295, 13.636], [1.977, 3.615, 16.575], [0.973, 2.903, 14.768], [5.37, 9.856, 18.862], [6.114, 7.378, 15.479], [9.01, 2.498, 15.457], [6.764, 5.484, 14.658]]}, "structure_after_r2SCAN": {"cell_angstrom": [10.5, 10.5, 30.0], "elements": "O O O O O O Si O Si Si Si O O O O O Si Si Si O O O O O O Si Si Si O O O Si O O O O Si O O O O Si O O O O Si Si O O Si Si O O Si O O O O O Si Si Si Si O O O Si O O O Si O O Hf O O Hf Hf Hf O O O Hf O O O O Hf O O O Hf O O Hf O O O O Hf O Hf O O Hf O O O O O O Hf Hf Hf O Hf Hf O O O Hf Hf O Hf O O O Hf O Hf O O O O O O O O Hf Hf O O Hf O O O Pa Pa O O O O O B O O Pa O O O O B Pa Pa O O Pa O O", "tags": "01000110010010111010110110011101111010000110111101110000110000011010101022221112112112212212212122211122122221112211111112221112121121212122221111111111111111111111111111", "positions_angstrom": [[2.609, 7.785, 8.465], [6.645, 4.209, 12.645], [5.663, 5.964, 8.682], [4.306, 8.141, 6.517], [8.296, 1.01, 6.354], [8.063, 8.737, 11.751], [8.732, 1.605, 11.942], [8.242, 5.737, 7.677], [5.286, 4.387, 8.616], [0.273, 5.798, 11.16], [10.488, 8.053, 6.631], [6.395, 3.799, 7.607], [2.818, 2.663, 11.972], [2.153, 3.563, 5.897], [5.562, 3.837, 10.127], [1.086, 9.697, 9.814], [2.55, 4.228, 11.707], [8.825, 5.439, 6.191], [1.252, 8.13, 9.315], [3.838, 4.085, 7.954], [4.258, 1.341, 9.884], [4.602, 7.022, 13.991], [0.274, 1.742, 6.187], [7.743, 2.535, 11.027], [6.328, 10.353, 10.659], [6.728, 1.001, 6.684], [0.624, 3.317, 6.431], [10.102, 3.228, 14.278], [7.757, 6.852, 9.965], [9.635, 0.636, 11.003], [6.477, 1.127, 8.312], [5.495, 0.4, 9.389], [1.182, 4.97, 12.258], [7.753, 0.601, 12.786], [5.317, 2.102, 12.068], [6.797, 8.0, 7.701], [0.924, 3.582, 9.531], [1.538, 8.068, 6.113], [9.853, 0.628, 8.381], [2.889, 5.972, 6.442], [6.051, 10.086, 6.26], [3.31, 6.092, 13.726], [0.987, 1.992, 9.88], [4.785, 4.361, 5.537], [3.365, 0.098, 11.959], [2.315, 4.258, 10.088], [3.899, 1.545, 11.483], [0.172, 0.575, 9.771], [9.567, 6.902, 5.893], [10.293, 4.582, 10.183], [6.944, 9.865, 12.082], [8.083, 7.154, 11.513], [9.976, 4.324, 5.861], [4.895, 9.647, 8.582], [7.15, 6.618, 8.494], [6.222, 2.207, 5.7], [2.732, 5.26, 14.986], [1.132, 7.029, 10.503], [7.487, 4.775, 5.428], [0.604, 3.731, 7.985], [3.409, 4.463, 6.42], [5.507, 8.925, 7.263], [6.265, 3.812, 5.986], [6.319, 3.209, 11.431], [3.67, 5.158, 12.418], [0.049, 7.833, 8.283], [4.39, 0.755, 14.299], [2.859, 7.511, 6.882], [9.524, 6.508, 11.875], [9.984, 9.557, 6.282], [5.802, 9.264, 13.058], [9.77, 0.587, 6.774], [9.155, 3.766, 22.488], [2.162, 9.017, 22.495], [7.405, 10.431, 22.974], [3.905, 1.371, 24.502], [0.471, 4.911, 20.854], [3.995, 1.014, 19.231], [2.194, 3.767, 20.248], [5.657, 2.518, 24.076], [5.468, 6.545, 17.035], [2.711, 4.739, 18.492], [3.911, 9.062, 24.453], [0.425, 1.086, 19.082], [5.898, 1.892, 19.551], [2.158, 6.296, 22.686], [7.408, 6.622, 24.498], [0.479, 7.714, 20.19], [7.407, 5.181, 22.972], [2.158, 3.768, 22.491], [7.398, 9.938, 20.778], [5.66, 3.764, 22.489], [3.906, 10.43, 22.977], [9.025, 4.591, 18.63], [9.157, 9.015, 22.492], [9.187, 8.962, 16.419], [0.408, 6.622, 24.5], [5.656, 1.044, 22.688], [7.407, 1.372, 24.498], [4.518, 9.027, 15.668], [2.57, 9.221, 16.833], [7.403, 4.565, 20.765], [9.156, 2.519, 24.073], [3.908, 3.813, 24.447], [3.857, 10.215, 20.8], [2.159, 7.766, 24.078], [2.158, 1.045, 22.687], [0.406, 1.373, 24.5], [3.909, 6.62, 24.498], [3.926, 5.04, 20.805], [9.26, 7.656, 14.825], [8.308, 7.164, 20.049], [0.407, 10.432, 22.976], [3.908, 5.181, 22.972], [9.313, 8.759, 20.373], [0.378, 10.272, 20.823], [5.49, 3.674, 20.424], [4.098, 6.252, 18.707], [10.653, 1.896, 17.232], [0.719, 5.058, 16.555], [8.003, 7.336, 17.097], [5.658, 7.768, 24.074], [2.157, 2.518, 24.076], [0.406, 9.063, 24.451], [5.471, 8.788, 20.402], [2.257, 2.134, 18.716], [5.588, 4.632, 18.704], [9.157, 1.042, 22.685], [2.007, 8.822, 20.383], [5.656, 9.016, 22.489], [7.409, 0.629, 18.996], [8.871, 1.856, 19.564], [5.658, 6.293, 22.683], [0.565, 2.494, 20.466], [7.405, 9.064, 24.448], [3.78, 2.506, 20.633], [7.407, 3.815, 24.45], [9.119, 9.807, 18.545], [0.404, 3.814, 24.447], [0.407, 5.182, 22.973], [9.158, 7.768, 24.077], [9.158, 6.294, 22.686], [3.651, 7.718, 20.195], [9.375, 3.724, 20.374], [7.148, 9.412, 15.726], [6.986, 1.252, 17.131], [2.133, 9.686, 14.899], [0.441, 6.463, 15.058], [5.498, 0.734, 15.886], [7.023, 6.541, 12.56], [9.68, 0.258, 15.871], [9.848, 4.835, 14.238], [1.864, 10.0, 18.704], [5.874, 7.072, 19.552], [9.818, 1.564, 16.179], [4.034, 2.793, 16.285], [9.67, 2.532, 12.864], [7.449, 5.906, 18.603], [3.06, 7.534, 17.598], [2.151, 7.25, 13.525], [0.601, 8.203, 16.542], [3.796, 0.386, 17.27], [6.859, 5.377, 13.294], [3.618, 9.269, 13.602], [2.238, 3.553, 16.491], [1.139, 2.905, 14.71], [5.62, 9.947, 18.83], [6.325, 7.461, 15.414], [9.189, 2.54, 15.443], [6.849, 5.501, 14.644]]}, "run_times": ["melt and quench of 2 cells with the learned potential PET-MAD, 64 runs (170 atoms): 2,174 to 5,826 s each on 4 vCPUs (AMD EPYC, Intel Xeon).", "r²SCAN relaxation, 128 runs (170 atoms): 224 to 2,794 s each on 16 vCPUs (AMD EPYC, Intel Xeon).", "HSE06 single point, 4 runs (170 atoms): 547 to 1,471 s each on 16 vCPUs (AMD EPYC, Intel Xeon)."]}